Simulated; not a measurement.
{"formula": "Ca2Ag2In3", "space_group": "C2/m", "property": "electric field gradients and quadrupole couplings", "method": {"name": "r²SCAN", "program": "dft", "known_error": "In our tests on 74 crystals, 83 quadrupole couplings of various elements lay typically 10% from the measured ones, and within 25% four times in five, though small ones can be far off."}, "notes": ["The gradients are for atoms at rest. Vzz is the tensor's principal value of largest size. A coupling is the size of eQVzz/h, for the isotope's tabulated quadrupole moment Q (Stone, IAEA, INDC(NDS)-0833, 2021). A site's number counts its element's sites in the structure's order.", "Spin–orbit coupling is left out, which can move the gradients at and beside In. In our tests it moved some heavy elements' by next to nothing, and Bi's in Bi₂Se₃ by over half."], "caution": "Some of these results are doubtful; see the notes after them.", "structure": {"cell": {"a": 10.968, "b": 4.601, "c": 7.591, "beta": 115.78}, "sites": [["Ca", "4i", 0.3536, 0, 0.2201], ["Ag", "4i", 0.3626, 0, 0.7911], ["In", "2a", 0, 0, 0], ["In", "4i", 0.1204, 0, 0.4443]], "relaxed_in": "r²SCAN", "starting_structure": "a calculated one from the Alexandria database"}, "values": {"sites": {"Ca": {"Vzz_1e21_V_per_m2": -0.81, "asymmetry": 0.55, "isotope": "43Ca", "quadrupole_coupling_size_MHz": 0.801, "highest_NQR_line_MHz": 0.166}, "Ag": {"Vzz_1e21_V_per_m2": 5.36, "asymmetry": 0.32}, "In1": {"Vzz_1e21_V_per_m2": 5.79, "asymmetry": 0.56, "Vzz_axis": "towards a neighbouring In", "isotope": "115In", "quadrupole_coupling_size_MHz": 108, "highest_NQR_line_MHz": 17.5}, "In2": {"Vzz_1e21_V_per_m2": 6.79, "asymmetry": 0.3, "Vzz_axis": "along a", "isotope": "115In", "quadrupole_coupling_size_MHz": 127, "highest_NQR_line_MHz": 21.0}}}, "ground_state": {"method": "r²SCAN", "program": "dft", "energy_above_hull_meV_per_atom": 62, "magnetic_order": "none"}, "notes_on_the_results": {"notes": ["By Löwdin's projections, In1's p orbital along the axis of Vzz holds 0.76 electrons, and the two across it 1.00 each on average; In2's p orbital along the axis of Vzz holds 0.70 electrons, and the two across it 0.84 each on average. These counts move charge from anions to cations, so they compare only between sites with like neighbours, and to about 0.03 electron. In our tests such counts followed large changes of a gradient, but not always those of about 10%.", "At Ca and Ag, a coarser mesh of k-points may change the gradient by up to a quarter, or by 0.04 × 10²¹ V/m² where it is small."]}, "run_times": {"this_property": ["r²SCAN single point with electric field gradients, 2 runs (7 atoms): 17 s (1,176 k-points) and 30 s (2,304 k-points) on 16 vCPUs.", "r²SCAN single point (7 atoms, 525 k-points): 12 s on 16 vCPUs (AMD EPYC).", "Together these used 16 vCPU-minutes."]}}